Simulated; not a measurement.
{"title": "The residual resistivity of TiSi2 (C49) with O between the sites, 3.0 for each 100 of all its sites", "composition, at.%": {"Ti": 32.4, "Si": 64.7, "O": 2.9}, "the perfect crystal": "TiSi2 (C49), Cmcm (63)", "series": ["The residual resistivity of TiSi2 (C49) with O between the sites", "The residual resistivity of TiSi2 (C49) with defects, about 3 for each 100 of all the crystal's sites", "The residual resistivity of conductors with O between the sites, about 3 for each 100 of all the crystal's sites"], "method": "The Kubo–Greenwood formula, summed by our own script on the levels and velocities of plane-wave PAW DFT in VASP 6.6.1, in r²SCAN, PBEsol and LDA, all on structures that PBEsol relaxed at 520 eV on 2×2×2 k-points. Each method has one self-consistent run on each cell, on 8 other inequivalent k-points, at 400 eV, with a Gaussian smearing of 0.1 eV and the PBE PAW datasets O, Si and Ti_pv. The runs have no spin, and no moments were tried. A periodic cell conducts perfectly by itself, so each one's conductivity, as a mean over directions, was summed with an added scattering rate η of 0.1 to 0.5 eV (a Lorentzian's half width), and fitted to 1/(ρ + aη) + cη. The result is the cells' mean ρ, and the extrapolation is our own. The atoms are at rest, so it leaves out phonons, as well as grain boundaries, surfaces, spin–orbit coupling and localisation beyond the cell.", "structures found by": "Three supercells of different shapes each had 66 Ti and 132 Si sites. In each, 6 O atoms were put at random, but at least 2.45 Å apart, on images of one place. That is the lowest form that we know for a lone one in r²SCAN, as the learned potential PET-MAD then relaxed it. Each cell was shaken and relaxed on PET-MAD, and PBEsol then relaxed its atoms and its cell. The disorder is frozen in, and wasn't annealed. We didn't calculate whether the crystal would hold so much, or would hold it in this form, so a real film may instead have other defects, clusters or a second phase.", "our tests": "We compared about 680 of our results with about 3 defects for each 100 sites, in PBEsol, with the dilute limit by another method and program, which they needn't match exactly. In hosts with ample carriers, about 530 defects with no spin gave a median of 0.99 times that limit, with four fifths between 0.78 and 1.22 times, and all between 0.3 and 2.5. Another 70 weak scatterers, whose limit is under 5 µΩ·cm, gave 0.8 to 2.3 times, and 34 that were run with spin 0.2 to 1.9. In semimetals and other hosts with few carriers, 46 gave 0.1 to 3.3 times. That leaves out the cases that we call unresolved and ten whose guests lay in another place, and no larger amount was compared. The functionals share these errors, so their spread is no bound on them.", "lab check": "This method narrowly passed its lab check on crystals. r²SCAN (or PBEsol, for three with moments) was off by a factor of 1.32 on average, where our limit for passing is 1.35, against the measured residual resistivities of 21 crystals with 2 to 26% of vacancies or solutes. It gave 0.6 to 1.3 times the measured value, but 3.5 times for one nitride whose perfect crystal is unstable. It put in the right order all ten pairs that differ only in amount, and whose measured values differ by over 20%. None had interstitials or exchanged atoms, and none was of NiAl, TiN, Ru, Mo, Rh or Ir.", "doubts": ["The perfect crystal should give zero, but gives 7.4 µΩ·cm in r²SCAN, 8.7 µΩ·cm in PBEsol and 9.2 µΩ·cm in LDA, as the fit can take low transitions between a crystal's own bands for scattering. This value may be too high by about as much.", "Some of these results are doubtful; see the notes after them."], "the methods' range, as % of their mean": 2, "each element's rough share of the states at the Fermi level within the atoms' spheres, in r²SCAN, %": {"Ti": 83, "Si": 16, "O": 1}, "the first cell": {"vectors, Å": [[1.778, -6.706, -10.775], [14.143, -0.039, 3.604], [0.035, -13.46, 7.22]], "atoms, Å": [["O", 7.49, -11.53, 0.91], ["O", 11.08, -2.21, 2.51], ["O", 12.75, -8.72, -4.51], ["O", 11.9, -4.61, 1.11], ["O", 4.99, -18.24, -2.67], ["O", 1.42, -4.83, -2.67], ["Si", 3.56, -7.51, -8.1], ["Si", 3.58, -19.38, -2.65], ["Si", 3.54, -16.76, -0.82], ["Si", 1.76, -3.39, 0.91], ["Si", 3.55, -7.58, -4.49], ["Si", 3.56, -5.95, -6.28], ["Si", 3.53, -3.37, -4.5], ["Si", 3.58, -10.1, -6.24], ["Si", 3.58, -7.58, -0.85], ["Si", 3.58, -6.06, -2.67], ["Si", 3.53, -3.39, -0.88], ["Si", 3.59, -10.11, -2.65], ["Si", 3.58, -7.56, 2.74], ["Si", 3.61, -5.96, 0.96], ["Si", 5.33, -10.09, -8.06], ["Si", 3.56, -10.11, 0.93], ["Si", 5.33, -14.24, -4.48], ["Si", 5.35, -12.64, -6.26], ["Si", 5.34, -10.09, -4.47], ["Si", 3.57, -10.1, 4.5], ["Si", 5.32, -14.27, -0.89], ["Si", 5.3, -12.64, -2.69], ["Si", 5.34, -10.1, -0.87], ["Si", 5.29, -16.56, -2.68], ["Si", 5.32, -14.32, 2.73], ["Si", 5.3, -12.77, 0.94], ["Si", 5.33, -10.1, 2.73], ["Si", 5.32, -16.82, 0.93], ["Si", 5.33, -14.34, 6.31], ["Si", 5.32, -12.71, 4.51], ["Si", 5.32, -10.1, 6.3], ["Si", 5.31, -3.39, -2.68], ["Si", 7.08, -7.56, -8.05], ["Si", 5.35, -12.81, 8.11], ["Si", 7.09, -16.81, -0.86], ["Si", 5.31, -3.4, 0.91], ["Si", 7.09, -7.54, -4.46], ["Si", 7.1, -5.95, -6.25], ["Si", 7.08, -16.82, 2.72], ["Si", 7.09, -10.1, -6.27], ["Si", 7.1, -7.51, -0.88], ["Si", 7.08, -5.92, -2.68], ["Si", 7.09, -3.37, -0.89], ["Si", 7.09, -10.08, -2.66], ["Si", 7.1, -7.51, 2.73], ["Si", 7.1, -5.91, 0.92], ["Si", 7.09, -3.36, 2.7], ["Si", 7.14, -9.86, 0.97], ["Si", 8.88, -14.27, -4.46], ["Si", 7.09, -5.94, 4.53], ["Si", 8.83, -10.08, -4.44], ["Si", 7.09, -10.09, 4.54], ["Si", 8.86, -14.24, -0.86], ["Si", 8.88, -12.66, -2.69], ["Si", 8.91, -10.03, -0.93], ["Si", 8.87, -16.82, -2.66], ["Si", 8.85, -14.23, 2.7], ["Si", 8.88, -12.66, 0.92], ["Si", 8.91, -10.05, 2.81], ["Si", 8.85, -16.82, 0.92], ["Si", 8.81, -14.26, 6.27], ["Si", 8.86, -12.65, 4.53], ["Si", 8.86, -10.1, 6.33], ["Si", 8.8, -3.36, -2.75], ["Si", 10.53, -7.41, -8.11], ["Si", 8.84, -12.63, 8.07], ["Si", 10.63, -16.82, -0.88], ["Si", 8.86, -3.39, 0.91], ["Si", 10.57, -7.39, -4.49], ["Si", 10.58, -5.84, -6.31], ["Si", 10.62, -16.82, 2.69], ["Si", 10.53, -10.08, -6.2], ["Si", 10.62, -7.47, -0.83], ["Si", 10.62, -5.88, -2.69], ["Si", 10.51, -3.32, -1.01], ["Si", 10.64, -10.09, -2.64], ["Si", 10.64, -7.55, 2.71], ["Si", 10.63, -5.87, 0.96], ["Si", 10.64, -3.7, 3.22], ["Si", 10.62, -10.12, 0.94], ["Si", 10.64, -7.65, 6.35], ["Si", 10.65, -6.06, 4.58], ["Si", 12.47, -10.39, -4.28], ["Si", 10.64, -10.12, 4.55], ["Si", 12.41, -14.29, -0.85], ["Si", 12.41, -12.71, -2.64], ["Si", 12.4, -10.13, -0.82], ["Si", 12.41, -16.84, -2.65], ["Si", 12.4, -14.27, 2.71], ["Si", 12.39, -12.67, 0.93], ["Si", 12.4, -10.12, 2.73], ["Si", 12.41, -16.83, 0.91], ["Si", 12.39, -14.21, 6.26], ["Si", 12.39, -12.64, 4.49], ["Si", 12.41, -10.12, 6.32], ["Si", 12.39, -16.81, 4.44], ["Si", 12.38, -0.88, 2.67], ["Si", 12.4, -12.68, 8.13], ["Si", 14.19, -16.83, -0.86], ["Si", 12.36, -3.1, 0.47], ["Si", 14.14, -7.57, -4.5], ["Si", 14.15, -5.99, -6.3], ["Si", 14.18, -16.83, 2.69], ["Si", 12.56, -3.54, 4.59], ["Si", 14.19, -7.53, -0.84], ["Si", 14.14, -5.99, -2.75], ["Si", 14.16, -3.37, -1.05], ["Si", 14.22, -10.17, -2.54], ["Si", 14.2, -7.59, 2.76], ["Si", 14.18, -6.04, 0.96], ["Si", 14.11, -3.38, 2.77], ["Si", 14.17, -10.13, 0.96], ["Si", 14.18, -7.62, 6.35], ["Si", 14.23, -6.02, 4.61], ["Si", 1.84, -10.08, -7.99], ["Si", 14.17, -10.14, 4.52], ["Si", 1.8, -14.25, -4.47], ["Si", 1.82, -12.65, -6.24], ["Si", 1.82, -10.09, -4.43], ["Si", 14.16, -10.14, 8.1], ["Si", 1.8, -14.25, -0.88], ["Si", 1.8, -12.65, -2.66], ["Si", 1.8, -10.1, -0.86], ["Si", 1.8, -16.81, -2.69], ["Si", 1.78, -14.23, 2.7], ["Si", 1.79, -12.64, 0.91], ["Si", 1.8, -10.1, 2.71], ["Si", 1.81, -16.8, 0.88], ["Si", 1.8, -14.22, 6.34], ["Si", 1.78, -12.63, 4.49], ["Si", 3.53, -16.76, -4.55], ["Si", 1.72, -3.15, -2.77], ["Ti", 1.82, -5.37, 2.75], ["Ti", 3.55, -14.83, -2.68], ["Ti", 3.57, -12.07, -4.47], ["Ti", 3.54, -14.83, 0.94], ["Ti", 3.57, -12.08, -0.86], ["Ti", 3.56, -14.88, 4.53], ["Ti", 3.56, -12.08, 2.71], ["Ti", 3.53, -1.41, 0.91], ["Ti", 3.57, -12.14, 6.16], ["Ti", 5.32, -8.12, -6.27], ["Ti", 5.38, -18.85, -0.72], ["Ti", 5.34, -8.13, -2.67], ["Ti", 5.3, -5.35, -4.47], ["Ti", 5.34, -8.13, 0.93], ["Ti", 5.32, -5.37, -0.89], ["Ti", 5.33, -8.12, 4.52], ["Ti", 5.34, -5.36, 2.73], ["Ti", 7.11, -14.84, -2.67], ["Ti", 7.1, -12.07, -4.46], ["Ti", 7.09, -14.85, 0.92], ["Ti", 7.08, -12.14, -1.03], ["Ti", 7.09, -14.86, 4.5], ["Ti", 7.08, -12.12, 2.86], ["Ti", 7.05, -1.41, 0.89], ["Ti", 7.07, -12.08, 6.32], ["Ti", 8.83, -8.1, -6.26], ["Ti", 8.84, -18.78, -0.89], ["Ti", 8.87, -8.09, -2.7], ["Ti", 8.83, -5.33, -4.48], ["Ti", 8.86, -8.13, 0.93], ["Ti", 8.86, -5.35, -0.89], ["Ti", 8.87, -8.1, 4.55], ["Ti", 8.85, -5.36, 2.74], ["Ti", 10.64, -14.84, -2.65], ["Ti", 10.63, -12.06, -4.45], ["Ti", 10.65, -14.87, 0.92], ["Ti", 10.62, -12.09, -0.86], ["Ti", 10.61, -14.83, 4.48], ["Ti", 10.61, -12.08, 2.73], ["Ti", 10.53, -1.29, 0.72], ["Ti", 10.63, -12.07, 6.31], ["Ti", 12.3, -8.0, -6.39], ["Ti", 12.42, -18.81, -0.88], ["Ti", 12.38, -8.1, -2.52], ["Ti", 12.38, -5.34, -4.53], ["Ti", 12.39, -8.16, 0.95], ["Ti", 12.41, -5.33, -0.99], ["Ti", 12.41, -8.16, 4.55], ["Ti", 12.49, -5.52, 2.91], ["Ti", 14.18, -14.85, -2.65], ["Ti", 14.23, -12.14, -4.4], ["Ti", 14.17, -14.85, 0.92], ["Ti", 14.18, -12.13, -0.82], ["Ti", 14.17, -14.84, 4.48], ["Ti", 14.17, -12.11, 2.72], ["Ti", 14.16, -14.88, 8.11], ["Ti", 14.16, -12.12, 6.31], ["Ti", 15.89, -8.15, -6.24], ["Ti", 0.06, -12.06, 6.3], ["Ti", 1.77, -8.11, -6.27], ["Ti", 1.81, -5.3, -8.11], ["Ti", 1.81, -8.14, -2.66], ["Ti", 1.79, -5.38, -4.65], ["Ti", 1.81, -8.14, 0.95], ["Ti", 1.84, -5.45, -0.71], ["Ti", 1.8, -8.11, 4.49]]}, "notes_on_the_results": {"doubts": ["In r²SCAN, PBEsol and LDA a higher range of η moves the value by over 20%."]}, "run_times": ["relaxations with the learned potential PET-MAD, and not DFT, 5 runs (73 to 204 atoms): 13 to 97 s each on 4 vCPUs (AMD EPYC).", "PBEsol relaxation, in VASP, 4 runs (198 to 204 atoms): 1,099 to 3,276 s each on 32 vCPUs (AMD EPYC, Intel Xeon).", "r²SCAN single point with optical matrix elements, in VASP, 6 runs (198 to 204 atoms): 2,067 to 3,102 s each on 32 vCPUs (AMD EPYC, Intel Xeon).", "PBEsol single point with optical matrix elements, in VASP, 6 runs (198 to 204 atoms): 908 to 2,838 s each on 32 vCPUs (AMD EPYC, Intel Xeon).", "LDA single point with optical matrix elements, in VASP, 6 runs (198 to 204 atoms): 1,005 to 2,370 s each on 32 vCPUs (AMD EPYC, Intel Xeon)."]}